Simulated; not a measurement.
{"formula": "Cs4AsF", "space_group": "C2/c", "property": "band gap", "method": {"name": "HSE06, without phonons or spin–orbit coupling, but for the values that name the coupling", "program": "dft", "known_error": "In our tests on 27 semiconductors to which it gave under 1 eV, HSE06 missed the measured gap by 0.2 eV on average."}, "notes": ["HSE06's band edges were sought on its k-mesh, at points where the ground state's bands lie at or near their edges, and where its own levels pointed to a narrower gap. So a place that symmetry doesn't fix is usually taken from those bands, and is only rough.", "The change that spin–orbit coupling makes to the gap is from HSE06 made self-consistent with it.", "Coordinates of k are in the reciprocal axes of the conventional cell."], "values": {"band_gap_eV": 0.41, "gap_type": "indirect", "valence_top_at": "near k = (0, 0.67, 0)", "conduction_bottom_at": "Γ", "least_direct_gap_eV": 0.44, "least_direct_gap_at": "Γ", "band_gap_with_spin_orbit_eV": 0.4, "gap_type_with_spin_orbit": "indirect, but nearly direct", "valence_top_with_spin_orbit_at": "near k = (0, 0.5, 0)", "least_direct_gap_with_spin_orbit_eV": 0.42}, "structure": {"cell": {"a": 10.111, "b": 17.246, "c": 7.675, "beta": 128}, "sites": [["Cs", "8f", 0.1268, 0.2027, 0.1267], ["Cs", "8f", 0.2524, 0.4744, 0.2745], ["As", "4e", 0, 0.6326, 0.25], ["F", "4e", 0, 0.0706, 0.25]], "relaxed_in": "r²SCAN+rVV10", "starting_structure": "a calculated one from the Alexandria database"}, "ground_state": {"method": "r²SCAN+rVV10", "program": "dft", "energy_above_hull_meV_per_atom": 72, "band_gap_eV": 0.12, "magnetic_order": "none"}, "notes_on_the_results": {"notes": ["At their nearest, the two edges' k-points lie 0.24 Å⁻¹ apart."]}, "run_times": {"this_property": ["HSE06 single point with band energies, 2 runs (12 atoms, 36 k-points, bands at 5 k-points): 35 to 39 s each on 32 vCPUs (Intel Xeon).", "HSE06 single point with band energies, 2 runs (12 atoms, 9 k-points): 9 s (bands at 5 k-points) and 10 s (bands at 6 k-points) on 16 vCPUs (AMD EPYC).", "r²SCAN+SOC single point with band energies (12 atoms, 36 k-points, with a search for the band edges over many further k-points): 10 s on 16 vCPUs (AMD EPYC).", "HSE06+SOC single point with band energies, 2 runs (12 atoms, 9 k-points): 50 s (bands at 1 k-point) and 98 s (bands at 5 k-points) on 32 vCPUs (Intel Xeon).", "r²SCAN single point, 2 runs (12 atoms): 16 s (3×3×3 k-mesh) and 33 s (75 k-points) on 4 vCPUs (Intel Xeon).", "r²SCAN single point with band energies (12 atoms, 45 k-points, bands at 92 k-points): 9 s on 16 vCPUs (AMD EPYC).", "r²SCAN single point with band energies (12 atoms, 45 k-points, bands at 14 k-points): 27 s on 4 vCPUs (Intel Xeon).", "Together these used 2.2 vCPU-hours."]}}